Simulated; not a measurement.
{"material": "amorphous SiO₂/largely crystalline HfO₂ with an oxide layer of 50% Ce and 50% Y", "family": "dipole layers between amorphous silica and largely crystalline hafnia", "design": {"dopant": "Y", "codopant": "Ce", "share": 50}, "added_cations_1e14_per_cm2": {"Ce": 3.63, "Y": 3.63}, "method": "Learned potentials made this structure. NEP89 quenched the two films, and PET-MAD relaxed them, and then, with every mass set to 25 u, melted the middle of the stack at 5000 K, held it at 3200 K for 4.5 ps, cooled it to 1400 K in 9 ps and then to 100 K, and relaxed it. r²SCAN at 500 eV (PAW, Γ point, dipole correction) then relaxed it for up to 12 steps, towards 0.12 eV/Å. Atoms tagged 0 stayed where the potentials put them, and those tagged 2 moved as one body. The undoped stacks' and crystalline oxides' values were calculated beforehand in the DFT code, with the same PAW files. A threshold shift is the vacuum step of a blank, which is the same stack with a layer of HfO₂, less this stack's.", "check_against_measurements": "This method missed its check: for six elements, differences between mean shifts were 0.32 V off, where 0.25 was allowed and predicting no change gives 0.44. That supports a large change's direction, and not its size. The other quantities are unchecked. No measured shift was compared for Ce. Measured with Y alone, in other stacks: −0.14 V for 0.1 nm of its oxide, and −0.22 V for 0.7 nm (Zheng et al., IEEE Transactions on Electron Devices, 2022).", "limits": "There is no silicon channel, gate metal or fixed charge, and the layer was put at the interface by hand. The potentials have no explicit long-range electrostatics. PET-MAD's energies favour large dipoles more than r²SCAN's do, so it probably exaggerates differences between layers. The slab's free faces can set its gap. The melt's height is fixed by an assumed volume for each oxide, which the added thickness mostly repeats.", "note": "This is one small glass. Its step scatters from glass to glass by 0.6 to 1.2 V, depending on the layer, so only the mean of many is a prediction. A state's shares are as the DFT code divides it among the atoms, and another division would give other shares.", "zero_of_the_shifts": "The blank only adds HfO₂ to HfO₂, which should shift nothing, yet its vacuum step lies 0.26 ± 0.05 V from that of the stack with no layer, for an unknown cause. So the zero of these shifts is unsure by about that much, and those from the blank were mostly more negative than the measured ones.", "threshold_shift_of_all_cells_V": {"mean": -0.413, "standard_error": 0.062, "cells": 125, "mean_from_the_stack_with_no_layer": -0.145}, "r2SCAN": {"vacuum_step_hafnia_less_silica_eV": -0.441, "slab_gap_eV": 0.915, "highest_filled_state_shares": {"Si": 0.0, "O": 0.95, "Hf": 0.04, "Y": 0.0, "Ce": 0.0}, "lowest_empty_state_shares": {"Si": 0.0, "O": 0.04, "Hf": 0.0, "Y": 0.0, "Ce": 0.96}, "threshold_shift_V": -0.955, "largest_force_left_eV_per_angstrom": 0.119, "dopants": {"Ce": {"effective_coordination_number": 5.63, "oxygen_bond_angstrom": 2.273, "share_of_its_oxygens_on_Si": 0.17, "share_of_its_oxygens_on_Hf": 0.83}, "Y": {"effective_coordination_number": 5.15, "oxygen_bond_angstrom": 2.272, "share_of_its_oxygens_on_Si": 0.71, "share_of_its_oxygens_on_Hf": 0.52}}, "Si_O_Si_bridges": 39, "oxygens_on_one_Si": 18, "O_O_bonds": 0}, "structure_from_the_learned_potentials": {"cell_angstrom": [10.5, 10.5, 29.0], "elements": "Si O O Si O O O O O O O O O O Si O O O O Si O Si O Si O O O Si O O Si O Si Si O O O O O Si O O Si Si Si Si Si O O O O O O Si Si O O O Si Si Si Si O O O O O O Si Si O O O O Hf O O Hf Hf O O Hf O O O O O Hf Hf O O Hf Hf O O Hf O O O O O Hf O O O Hf Hf Hf O O Hf O O O Hf O O O O O O O O Hf O Hf Hf Hf Hf O O O O O O O O Hf Hf Hf Hf O O O Y Ce Ce O O O Y O O O O Y O O O O O Y Ce O Ce O", "tags": "1001111100110100100000001010110110011001000101000001100100111100111110012212212222211111122211212111212122211212122211221122112121112212122211111111111111111111111111", "positions_angstrom": [[5.769, 5.505, 9.772], [6.033, 1.217, 6.211], [3.886, 8.082, 8.527], [3.387, 4.408, 11.762], [5.406, 1.068, 13.398], [1.004, 6.838, 11.833], [9.415, 0.657, 10.036], [9.688, 0.77, 13.387], [4.447, 2.524, 7.938], [1.002, 2.716, 5.174], [9.541, 5.008, 11.677], [8.683, 6.901, 15.129], [8.086, 0.843, 7.897], [1.448, 8.056, 9.672], [3.244, 1.565, 8.468], [6.092, 9.52, 7.743], [3.69, 5.553, 12.936], [9.304, 9.105, 7.946], [6.905, 5.936, 5.94], [1.547, 9.244, 5.778], [5.449, 5.414, 8.19], [9.769, 4.477, 8.407], [0.288, 3.91, 7.307], [2.596, 6.413, 5.901], [7.134, 4.843, 12.859], [10.462, 9.365, 5.499], [7.776, 9.218, 10.022], [6.982, 0.121, 6.914], [4.547, 4.811, 10.643], [1.844, 4.608, 11.225], [2.14, 1.703, 5.789], [8.222, 2.723, 11.582], [10.086, 10.202, 18.791], [4.805, 9.402, 8.714], [7.857, 9.764, 5.845], [9.252, 3.209, 9.268], [2.845, 9.069, 11.67], [8.753, 5.523, 7.717], [1.642, 5.239, 5.303], [5.027, 1.358, 14.97], [5.622, 3.816, 6.039], [9.032, 7.354, 5.882], [8.516, 5.862, 6.153], [8.0, 4.415, 11.586], [4.952, 2.414, 6.387], [0.344, 10.133, 13.411], [9.152, 8.893, 6.311], [4.192, 6.049, 5.882], [2.104, 0.169, 5.237], [2.278, 7.878, 5.196], [9.487, 4.816, 5.292], [3.02, 1.685, 10.045], [1.784, 0.48, 13.434], [5.515, 5.344, 6.554], [2.284, 7.912, 8.278], [5.283, 9.582, 10.279], [2.138, 6.531, 7.456], [2.01, 1.713, 7.425], [8.64, 10.178, 9.0], [1.476, 8.356, 11.293], [0.485, 5.486, 11.017], [9.47, 2.197, 10.524], [3.814, 0.082, 8.305], [1.738, 9.137, 7.382], [0.123, 5.447, 9.444], [9.236, 3.091, 14.747], [7.169, 4.781, 10.224], [4.429, 3.589, 17.626], [6.486, 8.522, 10.761], [0.465, 4.179, 5.717], [3.65, 2.209, 5.44], [5.353, 10.448, 15.792], [7.396, 10.172, 23.759], [2.148, 3.161, 23.776], [5.017, 8.45, 19.756], [2.148, 10.166, 23.764], [4.592, 6.658, 23.826], [1.804, 8.453, 19.351], [6.02, 3.161, 22.285], [9.836, 3.165, 23.822], [7.396, 3.168, 23.753], [0.775, 10.166, 22.293], [9.837, 6.668, 23.816], [3.261, 2.952, 12.472], [2.974, 5.068, 15.808], [5.923, 1.347, 18.115], [9.263, 6.24, 17.542], [6.415, 3.51, 17.218], [7.272, 6.67, 16.85], [2.148, 6.668, 23.775], [4.592, 3.156, 23.82], [0.778, 3.167, 22.302], [2.56, 3.341, 16.982], [0.622, 4.726, 14.005], [10.161, 4.916, 22.007], [6.823, 10.279, 17.145], [2.184, 8.414, 21.813], [0.162, 0.626, 17.557], [5.819, 10.259, 20.189], [2.884, 1.451, 17.932], [7.432, 8.415, 21.808], [9.96, 8.096, 16.249], [10.159, 8.417, 22.001], [0.831, 6.772, 20.072], [2.187, 4.918, 21.82], [8.69, 8.416, 23.39], [3.44, 1.408, 23.398], [8.087, 2.123, 19.868], [3.459, 7.178, 19.013], [7.434, 4.924, 21.804], [4.298, 1.205, 19.421], [4.591, 10.158, 23.823], [5.708, 8.505, 17.85], [9.837, 10.166, 23.816], [8.687, 1.416, 23.387], [7.431, 1.417, 21.801], [8.22, 2.772, 17.89], [8.062, 8.656, 16.865], [10.16, 1.419, 22.003], [4.904, 1.409, 22.001], [0.613, 10.123, 20.055], [3.186, 7.705, 14.768], [4.91, 4.912, 22.01], [3.44, 8.408, 23.398], [6.417, 3.166, 20.06], [2.16, 6.039, 14.338], [8.688, 4.916, 23.39], [9.62, 5.1, 15.517], [6.022, 10.162, 22.29], [1.095, 2.135, 15.697], [3.818, 2.971, 20.213], [0.29, 9.217, 12.072], [2.184, 1.421, 21.813], [4.908, 8.41, 22.008], [9.755, 3.187, 20.048], [7.397, 6.667, 23.769], [3.398, 9.775, 19.671], [0.778, 6.667, 22.298], [6.026, 6.662, 22.295], [3.443, 4.909, 23.403], [9.647, 2.088, 16.538], [7.623, 4.747, 16.071], [2.303, 8.789, 17.315], [5.685, 6.638, 20.266], [3.591, 0.67, 11.864], [4.314, 4.849, 19.631], [3.922, 7.381, 16.69], [3.539, 1.821, 15.336], [6.037, 7.078, 10.108], [6.067, 5.452, 17.946], [7.729, 1.758, 13.842], [0.302, 9.412, 14.906], [5.781, 6.931, 15.485], [10.378, 8.686, 18.226], [0.299, 2.394, 11.381], [5.812, 6.51, 13.389], [6.115, 2.534, 15.395], [0.021, 3.965, 16.999], [2.068, 4.446, 18.586], [0.697, 6.609, 15.719], [8.56, 0.225, 19.024], [2.147, 0.228, 16.187], [10.48, 5.009, 19.066], [8.148, 0.797, 15.921], [0.919, 2.647, 13.397], [6.51, 8.269, 12.331]]}, "structure_after_r2SCAN": {"cell_angstrom": [10.5, 10.5, 29.0], "elements": "Si O O Si O O O O O O O O O O Si O O O O Si O Si O Si O O O Si O O Si O Si Si O O O O O Si O O Si Si Si Si Si O O O O O O Si Si O O O Si Si Si Si O O O O O O Si Si O O O O Hf O O Hf Hf O O Hf O O O O O Hf Hf O O Hf Hf O O Hf O O O O O Hf O O O Hf Hf Hf O O Hf O O O Hf O O O O O O O O Hf O Hf Hf Hf Hf O O O O O O O O Hf Hf Hf Hf O O O Y Ce Ce O O O Y O O O O Y O O O O O Y Ce O Ce O", "tags": "1001111100110100100000001010110110011001000101000001100100111100111110012212212222211111122211212111212122211212122211221122112121112212122211111111111111111111111111", "positions_angstrom": [[5.827, 5.489, 9.746], [6.033, 1.217, 6.211], [3.886, 8.082, 8.527], [3.455, 4.41, 11.635], [5.535, 1.168, 13.154], [1.081, 6.827, 11.834], [9.425, 0.65, 10.02], [9.822, 0.858, 13.177], [4.447, 2.524, 7.938], [1.002, 2.716, 5.174], [9.58, 5.044, 11.644], [8.785, 7.013, 14.861], [8.086, 0.843, 7.897], [1.432, 8.009, 9.646], [3.244, 1.565, 8.468], [6.092, 9.52, 7.743], [3.758, 5.614, 12.722], [9.304, 9.105, 7.946], [6.905, 5.936, 5.94], [1.547, 9.244, 5.778], [5.449, 5.414, 8.19], [9.769, 4.477, 8.407], [0.288, 3.91, 7.307], [2.596, 6.413, 5.901], [7.154, 4.871, 12.738], [10.462, 9.365, 5.499], [7.782, 9.207, 9.977], [6.982, 0.121, 6.914], [4.638, 4.694, 10.536], [1.923, 4.634, 11.081], [2.14, 1.703, 5.789], [8.274, 2.756, 11.487], [10.294, 10.325, 18.468], [4.805, 9.402, 8.714], [7.857, 9.764, 5.845], [9.2, 3.182, 9.165], [2.923, 9.01, 11.596], [8.753, 5.523, 7.717], [1.642, 5.239, 5.303], [5.158, 1.487, 14.724], [5.622, 3.816, 6.039], [9.032, 7.354, 5.882], [8.516, 5.862, 6.153], [8.053, 4.444, 11.502], [4.952, 2.414, 6.387], [0.448, 10.206, 13.223], [9.152, 8.893, 6.311], [4.192, 6.049, 5.882], [2.104, 0.169, 5.237], [2.278, 7.878, 5.196], [9.487, 4.816, 5.292], [3.012, 1.692, 10.034], [1.895, 0.523, 13.219], [5.515, 5.344, 6.554], [2.284, 7.912, 8.278], [5.3, 9.586, 10.265], [2.138, 6.531, 7.456], [2.01, 1.713, 7.425], [8.649, 10.181, 8.984], [1.536, 8.34, 11.24], [0.536, 5.48, 10.984], [9.495, 2.211, 10.427], [3.814, 0.082, 8.305], [1.738, 9.137, 7.382], [0.126, 5.444, 9.426], [9.347, 3.17, 14.479], [7.264, 4.811, 10.12], [4.552, 3.773, 17.277], [6.513, 8.546, 10.752], [0.465, 4.179, 5.717], [3.65, 2.209, 5.44], [5.475, 10.574, 15.528], [7.688, 10.342, 23.363], [2.44, 3.331, 23.38], [5.228, 8.596, 19.401], [2.44, 10.336, 23.368], [4.883, 6.828, 23.429], [2.023, 8.611, 19.044], [6.312, 3.332, 21.888], [10.127, 3.335, 23.426], [7.687, 3.339, 23.356], [1.067, 10.337, 21.896], [10.129, 6.839, 23.42], [3.309, 2.984, 12.38], [3.065, 5.211, 15.478], [6.052, 1.529, 17.765], [9.38, 6.38, 17.269], [6.552, 3.637, 16.969], [7.378, 6.806, 16.574], [2.44, 6.839, 23.378], [4.883, 3.326, 23.424], [1.069, 3.338, 21.905], [2.706, 3.481, 16.664], [0.741, 4.784, 13.749], [10.452, 5.086, 21.611], [6.938, 10.392, 16.891], [2.476, 8.584, 21.416], [0.352, 0.717, 17.211], [6.087, 10.395, 19.752], [3.039, 1.608, 17.638], [7.724, 8.586, 21.411], [10.055, 8.188, 16.002], [10.45, 8.588, 21.605], [1.075, 6.909, 19.71], [2.479, 5.089, 21.423], [8.982, 8.587, 22.993], [3.732, 1.579, 23.001], [8.337, 2.275, 19.51], [3.653, 7.302, 18.73], [7.726, 5.094, 21.407], [4.465, 1.348, 19.104], [4.883, 10.329, 23.427], [5.828, 8.59, 17.467], [10.129, 10.337, 23.419], [8.979, 1.586, 22.99], [7.723, 1.587, 21.405], [8.394, 2.884, 17.556], [8.192, 8.779, 16.609], [10.451, 1.59, 21.606], [5.196, 1.58, 21.605], [0.868, 10.307, 19.69], [3.289, 7.816, 14.508], [5.201, 5.083, 21.614], [3.732, 8.578, 23.002], [6.66, 3.331, 19.651], [2.196, 6.207, 14.036], [8.979, 5.086, 22.993], [9.709, 5.196, 15.226], [6.313, 10.332, 21.894], [1.238, 2.253, 15.402], [4.022, 3.136, 19.873], [0.345, 9.233, 11.93], [2.476, 1.591, 21.417], [5.199, 8.58, 21.611], [10.004, 3.335, 19.678], [7.689, 6.838, 23.372], [3.62, 9.936, 19.327], [1.07, 6.837, 21.902], [6.318, 6.833, 21.899], [3.735, 5.08, 23.007], [9.788, 2.184, 16.243], [7.746, 4.868, 15.818], [2.515, 8.899, 17.026], [5.941, 6.814, 19.882], [3.708, 0.635, 11.77], [4.455, 5.032, 19.324], [4.022, 7.382, 16.41], [3.664, 1.942, 15.049], [6.013, 7.049, 10.223], [6.18, 5.587, 17.663], [7.826, 1.799, 13.635], [0.442, 9.504, 14.705], [5.866, 6.987, 15.232], [10.561, 8.795, 17.949], [0.364, 2.492, 11.166], [5.836, 6.566, 13.173], [6.248, 2.652, 15.136], [0.142, 4.08, 16.696], [2.227, 4.635, 18.241], [0.79, 6.702, 15.45], [8.786, 0.368, 18.721], [2.317, 0.335, 15.925], [10.644, 5.188, 18.727], [8.276, 0.879, 15.668], [1.056, 2.717, 13.182], [6.603, 8.396, 12.321]]}, "run_times": ["melt and quench of 2 cells with the learned potential PET-MAD, 64 runs (166 atoms): 2,122 to 6,489 s each on 4 vCPUs (AMD EPYC, Intel Xeon).", "r²SCAN relaxation, 128 runs (166 atoms): 437 to 18,633 s each on 16 vCPUs (AMD EPYC, Intel Xeon).", "HSE06 single point, 4 runs (166 atoms): 492 to 839 s each on 16 vCPUs (AMD EPYC)."]}